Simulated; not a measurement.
{"formula": "AcSbS", "space_group": "P4/nmm", "property": "optical response and colour of a metal", "method": {"name": "r²SCAN+rVV10", "program": "dft", "known_error": "In our tests on 21 metals, its reflectance near 633 nm missed the measured one by 4 percentage points in the median, but by 19 to 28 in copper, TiN and AuAl₂, and in an earlier test by 38 in VN."}, "notes": ["The spectrum is that of independent particles, without local fields or spin–orbit coupling. The free electrons' damping isn't calculated, but taken as 0.1 eV. The transitions between bands are smeared by 0.1 eV, and their lifetimes, which would smooth peaks and dips, are left out.", "The lowest plasmon is taken as the first energy at which ε₁ rises through zero with an ε₂ under 2, or under 5 if that zero is sharp. The strongest peak of energy loss can lie far higher. Over 8 eV ε₁ often grazes zero, so the plasmon can be many eV wide, and another zero could have counted. Its energy hasn't been tested against measurement."], "values": {"unscreened_plasma_energy_of_free_electrons_eV": 4.97, "least_unscreened_plasma_energy_over_polarisations_eV": 0.23, "polarisation_of_plasmon_and_onset": "across c", "lowest_plasmon_eV": 12.48, "interband_onset_eV": null, "reflectance_percent": {"450 nm": 30, "550 nm": 37, "633 nm": 51, "650 nm": 55}, "permittivity_at_633_nm": {"ε1": -0.26, "ε2": 3.2}, "interband_ε2": {"0.5 eV": 0.37, "0.75 eV": 0.85, "1 eV": 14, "1.25 eV": 8.6, "1.5 eV": 4.2, "2 eV": 2.9, "3 eV": 2.8, "5 eV": 8.5}, "plasmonic_quality_−ε1/ε2_at_633_nm": 0.08, "colour_CIELAB": {"L*": 68, "a*": 10, "b*": 12, "C*": 16}, "sunlight_absorbed_by_an_opaque_piece_percent": 48, "daylight_through_a_10_nm_film_percent": 59, "width_of_hyperbolic_range_eV": 0.97, "absorption_of_a_small_sphere_in_water_um2_per_um3": {"400 to 700 nm": 30, "700 to 1350 nm": 4.6}, "mean_interband_ε2_from_800_to_2500_nm": 6.2}, "structure": {"origin_choice": 2, "cell": {"a": 4.266, "c": 9.377}, "sites": [["Ac", "2c", 0.25, 0.25, 0.3047], ["Sb", "2a", 0.75, 0.25, 0], ["S", "2c", 0.25, 0.25, 0.6272]], "relaxed_in": "r²SCAN+rVV10", "starting_structure": "a guess, made by putting other elements into another crystal's structure, and relaxing or resizing it with learned potentials"}, "ground_state": {"method": "r²SCAN+rVV10", "program": "dft", "energy_above_hull_meV_per_atom": 0, "magnetic_order": "none"}, "notes_on_the_results": {"notes": ["A reflectance is a flat surface's at normal incidence, and the colour is that of its mirror reflection in daylight. They and ε are means over polarisations. The film is free-standing, and the sunlight is AM1.5G. The sphere is far smaller than the wavelength, and a value for a range is a mean over photon energy.", "The crystal is so anisotropic that the film is calculated from the whole tensor of ε, and not from its mean. The film's value is the daylight that passes through flat grains which are much wider than the wavelength, averaged over all their orientations, for unpolarised light that falls face on. A single crystal 10 nm thick would pass 52 to 67%, depending on its orientation. A film whose grains are far smaller than its thickness would pass 60%, by Bruggeman's effective medium. We haven't tested either model of the grains against a measured film, and grains of a size between them can give a value outside both.", "The free electrons' plasma energy is 4.97 eV (6.1 across c and 0.2 along c). The plasmon is given for light polarised across c, where the crystal conducts best. That polarisation's ε₁ first rises through zero at 2.54 eV, but with an ε₂ of 4.5 that is too damped to count as a plasmon. With such a loss a zero counts only if its width is under a fifth of its energy, and this one's width is more than that energy. The lowest zero that is sharp, or has little loss, is the plasmon at 12.48 eV.", "Up to 8 eV, the mean ε₂ of the transitions between bands has local peaks of 15 at 1.1 eV, 3.9 at 2.7 eV and 12 at 5.5 eV. For light polarised across c, the ε₂ of the transitions between bands is already over 1 at 0.3 eV, the lowest energy that is looked at, so no onset is given. But it falls under 1 higher up. Counting only energies below 5 eV, it stays there longest from 0.44 eV, and that stretch ends at 0.78 eV. A clear window, in which it stays under 1 just above the plasmon, is looked for only where the plasmon lies under 5 eV.", "At 633 nm, by axis, ε is −4.7 + 3.6i across c and 8.7 + 2.4i along c. Depending on the polarisation, it reflects 64% across c and 25% along c, a contrast of 38 points by the unrounded values.", "Between 0.5 and 5 eV, a small sphere of it in water absorbs with its most prominent peak at 2.20 eV, where its cross-section for each volume is 39 μm² per μm³ and ε is −2.5 + 3.8i for the polarisation that absorbs most. The sphere's plasmon needs ε₁ near −3.5 and a small ε₂.", "From 1.05 eV to 2.02 eV the crystal is hyperbolic: ε₁ is negative for one polarisation and positive for another, and in both larger in size than ε₂. The loss matters least at 1.48 eV, where ε is −16 + 6.0i across c and 9.0 + 3.2i along c. Its lower end is set by the negative ε₁, and just beyond it ε is −24 + 24i across c. Its upper end is set by the negative ε₁, and just beyond it ε is −3.8 + 3.8i across c. The next widest such range is from 0.30 to 0.99 eV."]}, "run_times": {"this_property": ["r²SCAN+rVV10 single point with independent-particle optics (6 atoms, 192 k-points, 71 empty bands, k·p interpolation between the k-points): 25 min on 4 vCPUs (Intel Xeon)."]}}